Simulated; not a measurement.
{"formula": "Mg2Ni3Ge", "space_group": "R-3m", "property": "electric field gradients and quadrupole couplings", "method": {"name": "r²SCAN", "program": "our DFT code", "known_error": "In our tests on 74 crystals, 83 quadrupole couplings of various elements lay typically 10% from the measured ones, and within 25% four times in five, though small ones can be far off."}, "notes": ["The gradients are for atoms at rest. Vzz is the tensor's principal value of largest size. A coupling is the size of eQVzz/h, for the isotope's tabulated quadrupole moment Q (Stone, IAEA, INDC(NDS)-0833, 2021).", "The gradient at Ni is less sure than the known error says. In our repeats of gradients over 0.3 × 10²¹ V/m² that passed our other checks, our DFT code's and VASP's sizes differed by over a quarter at 17 of 48 sites of Ni and 12 of 44 of Ir, against 4% of all others."], "caution": "Some of these results are doubtful; see the notes after them.", "values": {"sites": {"Mg": {"Vzz_1e21_V_per_m2": -0.6, "asymmetry": 0.0, "Vzz_axis": "along c (towards a neighbouring Mg)", "isotope": "25Mg", "quadrupole_coupling_size_MHz": 2.89, "highest_NQR_line_MHz": 0.867}, "Ni": {"Vzz_1e21_V_per_m2": -3.42, "asymmetry": 0.97, "isotope": "61Ni", "quadrupole_coupling_size_MHz": 13.4, "highest_NQR_line_MHz": 7.67}, "Ge": {"Vzz_1e21_V_per_m2": -9.52, "asymmetry": 0.0, "isotope": "73Ge", "quadrupole_coupling_size_MHz": 45.1, "highest_NQR_line_MHz": 7.52}}}, "structure": {"cell": {"a": 4.985, "c": 11.24}, "sites": [["Mg", "6c", 0, 0, 0.3754], ["Ni", "9d", 0.5, 0, 0.5], ["Ge", "3a", 0, 0, 0]], "relaxed_in": "r²SCAN", "starting_structure": "a calculated one, made by putting other elements into a structure from the Materials Project or the Crystallography Open Database and relaxing it with the learned potential PET-OMat"}, "ground_state": {"method": "r²SCAN", "program": "our DFT code", "energy_above_hull_meV_per_atom": 0, "magnetic_order": "none"}, "notes_on_the_results": {"notes": ["At Ni and Ge, a coarser mesh of k-points may change the gradient by up to a quarter, or by 0.04 × 10²¹ V/m² where it is small.", "Where the asymmetry is near 1, Vzz's sign and axis say little."]}, "run_times": {"this_property": ["Our DFT code, r²SCAN single point with electric field gradients (6 atoms, 17×17×17 k-mesh): 16 s on 16 vCPUs (AMD EPYC).", "Our DFT code, r²SCAN single point with electric field gradients (6 atoms, 2,646 k-points): 27 s on 4 vCPUs (AMD EPYC).", "Together these used 6.1 vCPU-minutes."]}}